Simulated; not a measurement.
{"film": "amorphous SiBCN with 8% H", "gas": "H₂O", "bond": "Si–N", "reaction": "Si–N + H₂O → Si–OH + H–N", "method": "Plane-wave PAW DFT in VASP 6.6.1, at Γ, in fixed periodic cells with one molecule and no spin. The learned potential PET-MAD, with D3(BJ), proposed paths from each bond's roomiest sides, chose the bonds that DFT repeats, and chose the optimiser's steps. r²SCAN+rVV10 converged every minimum and saddle on its own forces at 400 eV, and relaxed down both sides of each saddle. Vibrations, and the energies that an outcome or a doubt quotes, are also at those settings. The other energies are single points at those structures, at 600 eV and with harder PAW datasets for most non-metals, in r²SCAN+rVV10, r²SCAN, rev-vdW-DF2 and PBE0-D3(BJ), of which the last three may prefer other structures. The top and the products were also tried as a triplet and with opposed spins, in r²SCAN+rVV10.", "cells": "The film is modelled by 5 periodic cells, with no surface, which were chosen from 12 for a low energy and a wide gap. Each was built from chosen groups, with no dangling bond, by Wooten, Winer and Weaire's bond switching on our own rough springs, at a chosen 2.3 g/cm³, so its chemistry is assumed, and a deposited film has more defects. The learned potential PET-MAD-S 1.6 then relaxed each, with or without a brief anneal, and kept whichever of 20 or more local disturbances lowered it, and r²SCAN+rVV10 relaxed it to zero stress. Relaxing them broke a few bonds in four of the five, so their gaps and their easiest reactions may be those of defects. This record uses 3 of them, with their atoms relaxed again in VASP.", "atoms_in_a_cell": {"Si": 28, "B": 24, "N": 54, "C": 8, "H": 10}, "check_against_measurements": "These reactions missed our check against the literature, which is thin, and covers only H₂O and H₂ at Si–O, Ge–O, Si–Si and Si–N. With zero-point energies, r²SCAN+rVV10's lowest energies of reaction were 0.5 to 1.6 eV under four measured enthalpies, in silica, a sodium silicate and amorphous silicon, with one sign right. That mean error of 1.1 eV, or 530% of their size, misses both our first mark of 35% and the looser 0.3 eV that replaced it. Looking afterwards, we found each measured value between our lowest and typical ones, so these quickly made cells' most strained bonds are probably weaker than those that such measurements see. Only two of three measured orders were right, as H₂ came out harder to free from silicon than from its nitride. Two barriers met their mark of 25% on average, which says little: H₂'s release from silicon was 36% too high, and SiO₂'s typical barrier for H₂O matched a value that a model only extrapolates from the growth of cracks.", "known_errors": "In 14 such reactions of small molecules, all four functionals put the top too low against CCSD(T), by 0.16 to 0.23 eV on average (12 to 18%). So their agreement doesn't bound the error, and a rate may be 10³ to 10⁴ times too high at 25 °C, though tunnelling would raise the true one. Their energies of reaction were 0.03 to 0.05 eV off (4 to 8%). At 26 bonds in films, none of them a sulphide or selenide, our second DFT code agreed in r²SCAN+rVV10 to about 0.01 eV (1 to 2%). So did a 2×2×2 mesh, but for In₂O₃ and silicon's Si–Si, where it was 0.05 to 0.08 eV higher (3 to 13%). The search can miss the molecule's lowest pose near a bond, which leaves a barrier too low. The rest is by the learned potential. In a cell twice as wide, tops moved by 0.05 eV on average (3%) and products by 0.08 eV (13%), mostly down. The choice of random bonds leaves a typical value unsure by about 0.2 eV (11% of a top, and 27% of an energy of reaction), and a lowest value depends on these cells' few most strained bonds. In eight cases of silicon's compounds with no metal, a search with twice the effort moved no lowest or median top or energy of reaction by over 0.07 eV (7% of their mean size).", "definitions": "The molecule H–Y splits across one of the film's bonds M–X, to give M–Y and X–H. Here M is Si, X is N, and Y is the molecule's O. Energies over the free gas include the strain of making room in a cell of fixed volume, which a surface would spare, and which can outweigh the bonds' own energies in a dense film or for a large molecule. The molecule reacts alone, inside the film. A second molecule, a surface, a charge or a radical can lower the barrier greatly. Other reactions, as where H goes to an atom that isn't bonded to M, weren't searched, and may be easier or end lower. These products too may lie lower once they have moved further apart. The top is the path's highest saddle, and the barrier counts from the lowest minimum found before it, which is usually the intact molecule near the bond or bound to M. Its way through the film to that minimum isn't included, and may be the slower step. The potential also proposed other forms of the molecule and of the products near the path's two ends, and the ways between those and the path weren't followed. The energy of reaction is that of the products' lowest form found. Where the film relaxed lower once the gas was taken away, energies count from that. Rates are for one bond, by harmonic transition-state theory, with no tunnelling or back reaction. Only the molecule, M, X and X's own H vibrate, none more softly than 60 cm⁻¹. A prefactor goes with the barrier as given, and so holds the zero-point term. The rate at 1 bar is the rate once there times the chance that a molecule is there, in equilibrium with an ideal gas, and free energies have each gas at 1 bar. The film needn't last at these temperatures.", "search": "The cells have 284 such bonds. The potential searched 24 at random, and 24 more whose tops or products were their cell's lowest in a quicker look at the rest. At the random ones it found a saddle at 8, products that didn't last at 7, other bonds reacting too or instead at 4, the molecule splitting at another bond first at 3 and no path at 2. Those counts aren't DFT's.", "summary_eV": {"the lowest top over the free gas": {"r²SCAN+rVV10": -0.65, "r²SCAN": -0.44, "rev-vdW-DF2": -0.53, "PBE0-D3(BJ)": -0.59, "note": "Of the 6 bonds studied, the molecule splits at another bond first at 1."}, "the barrier at the bond with the lowest top": {"r²SCAN+rVV10": 0.23, "r²SCAN": 0.22, "rev-vdW-DF2": 0.23, "PBE0-D3(BJ)": 0.23, "note": "Of the 6 bonds studied, the molecule splits at another bond first at 1."}, "the lowest energy of reaction": {"r²SCAN+rVV10": -3.25, "r²SCAN": -3.02, "rev-vdW-DF2": -3.08, "PBE0-D3(BJ)": -3.14}, "a typical top over the free gas": {"r²SCAN+rVV10": 1.99, "r²SCAN": 2.24, "rev-vdW-DF2": 1.89, "PBE0-D3(BJ)": 1.99, "note": "It's over 3 bonds. The potential found a path of this reaction's own at only 8 of 24 random bonds. M and X stay bonded at 3 of them."}, "a typical barrier": {"r²SCAN+rVV10": 1.57, "r²SCAN": 1.58, "rev-vdW-DF2": 1.46, "PBE0-D3(BJ)": 1.61, "note": "It's over 3 bonds. The potential found a path of this reaction's own at only 8 of 24 random bonds. M and X stay bonded at 3 of them."}, "a typical energy of reaction": {"r²SCAN+rVV10": 0.79, "r²SCAN": 1.03, "rev-vdW-DF2": 0.79, "PBE0-D3(BJ)": 0.73, "note": "It's over 3 bonds. The potential found a path of this reaction's own at only 8 of 24 random bonds. M and X stay bonded at 3 of them."}}, "methods_agree_on": {"the sign of the lowest energy of reaction": true, "the sign of a typical energy of reaction": true, "the order of the bonds' tops": true, "the order of their energies of reaction": true}, "bonds": [{"cell": 2, "atoms_M_and_X": [4, 86], "chosen_for": "a low top", "outcome": "The path has one saddle.", "over_the_free_gas_and_the_bare_film_eV": {"before the top": {"r²SCAN+rVV10": -0.88, "r²SCAN": -0.66, "rev-vdW-DF2": -0.76, "PBE0-D3(BJ)": -0.82}, "top": {"r²SCAN+rVV10": -0.65, "r²SCAN": -0.44, "rev-vdW-DF2": -0.53, "PBE0-D3(BJ)": -0.59}, "products": {"r²SCAN+rVV10": -1.86, "r²SCAN": -1.66, "rev-vdW-DF2": -1.55, "PBE0-D3(BJ)": -1.87}}, "barrier_eV": {"r²SCAN+rVV10": 0.23, "r²SCAN": 0.22, "rev-vdW-DF2": 0.23, "PBE0-D3(BJ)": 0.23}, "r²SCAN+rVV10": {"zero-point_energies_to_add_eV": {"before the top": 0.11, "top": 0.0, "products": 0.13}, "top's_imaginary_wavenumber_with_the_rest_of_the_film_held_per_cm": 1058, "bare_film": {"M's_neighbours_Å": "N 1.76, N 1.77, N 1.86, C 1.93", "X's_neighbours_Å": "Si 1.80, Si 1.80, Si 1.86", "angles_at_X_from_M_degrees": [107, 119], "distances_Å": {"M–X": 1.86}, "Bader_charges": {"M": 2.89, "X": -2.25}, "gap_at_Γ_eV": {"r²SCAN+rVV10": 2.74, "PBE0-D3(BJ)": 4.3}}, "before the top": {"distances_Å": {"M–X": 1.93, "M–Y": 1.98, "Y–H": 0.98, "X–H": 2.02}, "Bader_charges": {"M": 2.96, "X": -2.25, "Y": -1.38, "H": 0.65}, "Y's_neighbours_Å": "H 0.98, H 1.03, Si 1.98", "gap_at_Γ_eV": {"r²SCAN+rVV10": 2.72, "PBE0-D3(BJ)": 4.28}}, "top": {"distances_Å": {"M–X": 2.09, "M–Y": 1.86, "Y–H": 1.17, "X–H": 1.36}, "Bader_charges": {"M": 2.97, "X": -2.16, "Y": -1.41, "H": 0.59}, "gap_at_Γ_eV": {"r²SCAN+rVV10": 2.73, "PBE0-D3(BJ)": 4.29}}, "products": {"distances_Å": {"M–X": 2.55, "M–Y": 1.66, "Y–H": 2.62, "X–H": 1.02}, "Bader_charges": {"M": 3.02, "X": -1.93, "Y": -1.5, "H": 0.43}, "Y's_neighbours_Å": "H 0.99, Si 1.66", "gap_at_Γ_eV": {"r²SCAN+rVV10": 2.79, "PBE0-D3(BJ)": 4.36}}, "atoms_about_M_at_the_top_Å": "Si(M) 0.00 0.00 0.00; N -0.02 -1.74 0.25; N -0.44 0.11 -1.77; O(Y) -0.19 0.37 1.82; C 1.83 0.55 -0.26; H(H) -1.31 0.43 1.50; N(X) -1.99 0.57 0.32; H 0.18 1.29 1.99; B 0.10 -2.37 -1.05; B -0.15 -0.96 -2.66; Si 2.42 -1.06 -1.30; Si -1.09 1.56 -2.34; N -1.16 2.70 -0.99; Si -2.99 -0.13 -0.96; Si -2.35 2.31 0.15; N 0.91 2.88 2.13; C -2.89 1.05 -2.40; H -0.41 0.32 4.09; N -4.61 0.30 -0.36", "rates": {"25 °C": {"log10_prefactor_per_s": 14.4, "log10_rate_once_there_per_s": 10.5, "log10_rate_at_1_bar_per_s": 10.5, "its_range_over_the_methods": [10.5, 10.7], "free_energy_of_reaction_eV": -1.27}, "400 °C": {"log10_prefactor_per_s": 13.6, "log10_rate_once_there_per_s": 11.9, "log10_rate_at_1_bar_per_s": 9.6, "its_range_over_the_methods": [8.0, 9.6], "free_energy_of_reaction_eV": -0.63}, "900 °C": {"log10_prefactor_per_s": 13.4, "log10_rate_once_there_per_s": 12.4, "log10_rate_at_1_bar_per_s": 7.6, "its_range_over_the_methods": [6.6, 7.6], "free_energy_of_reaction_eV": 0.18}}}}, {"cell": 2, "atoms_M_and_X": [12, 76], "chosen_for": "a low top", "outcome": "The path has one saddle.", "over_the_free_gas_and_the_bare_film_eV": {"before the top": {"r²SCAN+rVV10": -0.93, "r²SCAN": -0.71, "rev-vdW-DF2": -0.84, "PBE0-D3(BJ)": -0.83}, "top": {"r²SCAN+rVV10": -0.34, "r²SCAN": -0.14, "rev-vdW-DF2": -0.2, "PBE0-D3(BJ)": -0.25}, "products": {"r²SCAN+rVV10": -2.16, "r²SCAN": -1.99, "rev-vdW-DF2": -1.81, "PBE0-D3(BJ)": -2.14}}, "barrier_eV": {"r²SCAN+rVV10": 0.59, "r²SCAN": 0.57, "rev-vdW-DF2": 0.64, "PBE0-D3(BJ)": 0.58}, "r²SCAN+rVV10": {"zero-point_energies_to_add_eV": {"before the top": 0.09, "top": 0.06, "products": 0.14}, "top's_imaginary_wavenumber_with_the_rest_of_the_film_held_per_cm": 261, "bare_film": {"M's_neighbours_Å": "N 1.73, N 1.76, N 1.79, N 1.84", "X's_neighbours_Å": "Si 1.74, Si 1.84, Si 1.84", "angles_at_X_from_M_degrees": [108, 129], "distances_Å": {"M–X": 1.84}, "Bader_charges": {"M": 3.05, "X": -2.28}, "gap_at_Γ_eV": {"r²SCAN+rVV10": 2.74, "PBE0-D3(BJ)": 4.3}}, "before the top": {"distances_Å": {"M–X": 1.87, "M–Y": 2.2, "Y–H": 0.97, "X–H": 2.96}, "Bader_charges": {"M": 3.07, "X": -2.27, "Y": -1.29, "H": 0.65}, "Y's_neighbours_Å": "H 0.97, H 0.97", "gap_at_Γ_eV": {"r²SCAN+rVV10": 2.8, "PBE0-D3(BJ)": 4.37}}, "top": {"distances_Å": {"M–X": 2.4, "M–Y": 1.88, "Y–H": 1.03, "X–H": 1.62}, "Bader_charges": {"M": 3.03, "X": -2.18, "Y": -1.38, "H": 0.66}, "gap_at_Γ_eV": {"r²SCAN+rVV10": 2.79, "PBE0-D3(BJ)": 4.35}}, "products": {"distances_Å": {"M–X": 3.25, "M–Y": 1.66, "Y–H": 1.88, "X–H": 1.01}, "Bader_charges": {"M": 3.12, "X": -2.0, "Y": -1.45, "H": 0.45}, "Y's_neighbours_Å": "H 0.97, Si 1.66", "gap_at_Γ_eV": {"r²SCAN+rVV10": 2.83, "PBE0-D3(BJ)": 4.39}}, "atoms_about_M_at_the_top_Å": "Si(M) 0.00 0.00 0.00; N 0.36 -1.54 0.71; N -0.49 -0.60 -1.57; N -1.06 0.69 1.25; O(Y) 0.50 1.64 -0.79; H(H) 1.49 1.49 -0.56; N(X) 2.20 0.69 0.67; H -0.52 0.01 -2.38; B 0.25 -1.33 2.16; H 0.33 1.85 -1.73; B -1.72 -0.13 2.34; B 1.52 -2.44 0.51; Si 2.88 -0.62 1.60; H 3.35 -0.14 -0.88; N 0.87 2.72 2.03; N 2.84 -1.98 0.54; C 1.59 -1.09 2.96; Si 2.39 2.08 1.64; N 2.99 1.49 3.13; H 3.74 3.10 0.01; N 3.38 3.37 0.93", "rates": {"25 °C": {"log10_prefactor_per_s": 12.8, "log10_rate_once_there_per_s": 2.9, "log10_rate_at_1_bar_per_s": 2.9, "its_range_over_the_methods": [1.9, 3.1], "free_energy_of_reaction_eV": -1.57}, "400 °C": {"log10_prefactor_per_s": 12.3, "log10_rate_once_there_per_s": 7.9, "log10_rate_at_1_bar_per_s": 6.9, "its_range_over_the_methods": [5.4, 6.9], "free_energy_of_reaction_eV": -0.94}, "900 °C": {"log10_prefactor_per_s": 12.1, "log10_rate_once_there_per_s": 9.6, "log10_rate_at_1_bar_per_s": 6.2, "its_range_over_the_methods": [5.3, 6.2], "free_energy_of_reaction_eV": -0.14}}}}, {"cell": 2, "atoms_M_and_X": [17, 77], "chosen_for": "being typical", "outcome": "The path has one saddle. The products' lowest form is 0.18 eV under the path's own end. M and X stay bonded in the products.", "over_the_free_gas_and_the_bare_film_eV": {"before the top": {"r²SCAN+rVV10": 0.11, "r²SCAN": 0.36, "rev-vdW-DF2": 0.16, "PBE0-D3(BJ)": 0.07}, "top": {"r²SCAN+rVV10": 1.26, "r²SCAN": 1.52, "rev-vdW-DF2": 1.23, "PBE0-D3(BJ)": 1.25}, "products": {"r²SCAN+rVV10": 0.66, "r²SCAN": 0.9, "rev-vdW-DF2": 0.67, "PBE0-D3(BJ)": 0.59}}, "barrier_eV": {"r²SCAN+rVV10": 1.15, "r²SCAN": 1.16, "rev-vdW-DF2": 1.07, "PBE0-D3(BJ)": 1.18}, "r²SCAN+rVV10": {"zero-point_energies_to_add_eV": {"before the top": 0.12, "top": -0.01, "products": 0.13}, "top's_imaginary_wavenumber_with_the_rest_of_the_film_held_per_cm": 1086, "bare_film": {"M's_neighbours_Å": "N 1.72, N 1.74, N 1.74, N 1.75", "X's_neighbours_Å": "B 1.51, Si 1.69, Si 1.74", "angles_at_X_from_M_degrees": [116, 121], "distances_Å": {"M–X": 1.74}, "Bader_charges": {"M": 3.1, "X": -2.31}, "gap_at_Γ_eV": {"r²SCAN+rVV10": 2.74, "PBE0-D3(BJ)": 4.3}}, "before the top": {"distances_Å": {"M–X": 1.78, "M–Y": 2.19, "Y–H": 0.99, "X–H": 2.39}, "Bader_charges": {"M": 3.12, "X": -2.29, "Y": -1.33, "H": 0.62}, "Y's_neighbours_Å": "H 0.99, H 0.99", "other_bonds_changed": {"made": {"B–N": 1}}, "gap_at_Γ_eV": {"r²SCAN+rVV10": 2.73, "PBE0-D3(BJ)": 4.24}}, "top": {"distances_Å": {"M–X": 1.91, "M–Y": 1.85, "Y–H": 1.29, "X–H": 1.24}, "Bader_charges": {"M": 3.13, "X": -2.16, "Y": -1.37, "H": 0.54}, "other_bonds_changed": {"made": {"B–N": 1}}, "gap_at_Γ_eV": {"r²SCAN+rVV10": 2.64, "PBE0-D3(BJ)": 4.16}}, "products": {"distances_Å": {"M–X": 1.96, "M–Y": 1.7, "Y–H": 3.46, "X–H": 1.07}, "Bader_charges": {"M": 3.13, "X": -2.08, "Y": -1.45, "H": 0.49}, "Y's_neighbours_Å": "H 0.97, Si 1.70", "other_bonds_changed": {"made": {"B–N": 1}}, "gap_at_Γ_eV": {"r²SCAN+rVV10": 2.67, "PBE0-D3(BJ)": 4.18}}, "atoms_about_M_at_the_top_Å": "Si(M) 0.00 0.00 0.00; N -0.30 1.57 -0.70; N 1.21 -0.62 1.10; N -1.33 0.29 1.19; O(Y) 1.17 -0.28 -1.41; N(X) -0.77 -1.46 -0.95; H(H) 0.16 -1.05 -1.67; H -1.08 2.08 -0.29; H 2.00 -0.78 -1.37; B -0.07 -2.80 -0.62; Si 1.19 0.15 2.64; B -2.62 -0.25 1.23; Si 0.51 2.32 -1.99; Si -2.31 -1.32 -1.70; N 0.21 -3.24 0.73; N -2.82 -1.69 1.22; N 0.63 1.20 -3.35; N 0.80 -3.35 -1.58; H 3.80 0.06 -0.54; N -2.33 -0.19 -3.05; H 0.79 -2.98 -2.53; Si -0.77 0.08 -3.93; N 0.12 -1.29 -4.19; N -2.87 -2.86 -2.22; N 3.24 -0.53 -3.40", "rates": {"25 °C": {"log10_prefactor_per_s": 14.8, "log10_rate_once_there_per_s": -4.7, "log10_rate_at_1_bar_per_s": -16.2, "its_range_over_the_methods": [-20.5, -15.7], "free_energy_of_reaction_eV": 1.24}, "400 °C": {"log10_prefactor_per_s": 13.8, "log10_rate_once_there_per_s": 5.2, "log10_rate_at_1_bar_per_s": -4.6, "its_range_over_the_methods": [-6.5, -4.4], "free_energy_of_reaction_eV": 1.89}, "900 °C": {"log10_prefactor_per_s": 13.6, "log10_rate_once_there_per_s": 8.6, "log10_rate_at_1_bar_per_s": -0.5, "its_range_over_the_methods": [-1.6, -0.3], "free_energy_of_reaction_eV": 2.73}}}}, {"cell": 3, "atoms_M_and_X": [1, 57], "chosen_for": "low products", "outcome": "By the potential, the molecule splits at another bond first, so only these products are given, as DFT relaxed them from the potential's.", "over_the_free_gas_and_the_bare_film_eV": {"products": {"r²SCAN+rVV10": -3.25, "r²SCAN": -3.02, "rev-vdW-DF2": -3.08, "PBE0-D3(BJ)": -3.14}}, "r²SCAN+rVV10": {"zero-point_energies_to_add_eV": {"products": 0.14}, "bare_film": {"M's_neighbours_Å": "N 1.69, N 1.73, N 1.80, N 1.81", "X's_neighbours_Å": "B 1.44, B 1.46, Si 1.81", "angles_at_X_from_M_degrees": [98, 110], "distances_Å": {"M–X": 1.81}, "Bader_charges": {"M": 3.07, "X": -2.27}, "gap_at_Γ_eV": {"r²SCAN+rVV10": 2.25, "PBE0-D3(BJ)": 3.82}}, "products": {"distances_Å": {"M–X": 3.72, "M–Y": 1.65, "Y–H": 5.62, "X–H": 1.02}, "Bader_charges": {"M": 3.12, "X": -1.93, "Y": -1.45, "H": 0.42}, "Y's_neighbours_Å": "H 0.97, Si 1.65", "gap_at_Γ_eV": {"r²SCAN+rVV10": 2.7, "PBE0-D3(BJ)": 4.3}}, "atoms_about_M_in_the_products_Å": "Si(M) 0.00 0.00 0.00; O(Y) 0.95 1.20 0.62; N 0.51 -0.38 -1.58; N -1.59 0.66 -0.26; N 0.33 -1.44 1.06; H 1.64 0.86 1.21; B -0.89 -1.93 1.73; B 1.85 -0.90 -1.88; B -1.78 1.90 -1.09; B -2.59 -2.19 0.33; N -1.62 -3.02 1.02; H 1.67 3.20 -0.16; N(X) -2.67 -2.34 -1.09; C -3.40 -1.08 1.11; B -2.80 -1.34 -2.13; H(H) -2.06 -3.08 -1.43; N -1.81 -1.53 -3.22; C -3.97 -0.28 -2.26; Si -0.87 -4.54 0.63; N -0.82 -5.22 -1.00; H -4.45 -3.43 -2.44; N -3.37 -5.73 -1.46", "rates": {"25 °C": {"free_energy_of_reaction_eV": -2.67}, "400 °C": {"free_energy_of_reaction_eV": -2.05}, "900 °C": {"free_energy_of_reaction_eV": -1.27}}}}, {"cell": 3, "atoms_M_and_X": [4, 112], "chosen_for": "being typical", "outcome": "The path has one saddle. The products' lowest form is 0.12 eV under the path's own end. M and X stay bonded in the products.", "over_the_free_gas_and_the_bare_film_eV": {"before the top": {"r²SCAN+rVV10": -0.69, "r²SCAN": -0.47, "rev-vdW-DF2": -0.64, "PBE0-D3(BJ)": -0.62}, "top": {"r²SCAN+rVV10": 1.51, "r²SCAN": 1.75, "rev-vdW-DF2": 1.46, "PBE0-D3(BJ)": 1.59}, "products": {"r²SCAN+rVV10": 1.09, "r²SCAN": 1.33, "rev-vdW-DF2": 1.07, "PBE0-D3(BJ)": 1.14}}, "barrier_eV": {"r²SCAN+rVV10": 2.2, "r²SCAN": 2.23, "rev-vdW-DF2": 2.1, "PBE0-D3(BJ)": 2.22}, "r²SCAN+rVV10": {"zero-point_energies_to_add_eV": {"before the top": 0.07, "top": 0.01, "products": 0.14}, "top's_imaginary_wavenumber_with_the_rest_of_the_film_held_per_cm": 628, "bare_film": {"M's_neighbours_Å": "N 1.71, N 1.73, N 1.75, C 1.89", "X's_neighbours_Å": "H 1.02, Si 1.70, Si 1.71", "angles_at_X_from_M_degrees": [114, 128], "distances_Å": {"M–X": 1.71}, "Bader_charges": {"M": 3.03, "X": -2.01}, "gap_at_Γ_eV": {"r²SCAN+rVV10": 2.25, "PBE0-D3(BJ)": 3.82}}, "before the top": {"distances_Å": {"M–X": 1.71, "M–Y": 4.91, "Y–H": 0.97, "X–H": 3.02}, "Bader_charges": {"M": 3.03, "X": -2.0, "Y": -1.25, "H": 0.61}, "Y's_neighbours_Å": "H 0.97, H 0.98", "gap_at_Γ_eV": {"r²SCAN+rVV10": 2.26, "PBE0-D3(BJ)": 3.83}}, "top": {"distances_Å": {"M–X": 1.83, "M–Y": 2.07, "Y–H": 1.4, "X–H": 1.15}, "Bader_charges": {"M": 3.01, "X": -1.87, "Y": -1.3, "H": 0.56}, "gap_at_Γ_eV": {"r²SCAN+rVV10": 2.26, "PBE0-D3(BJ)": 3.85}}, "products": {"distances_Å": {"M–X": 1.87, "M–Y": 1.77, "Y–H": 2.28, "X–H": 1.03}, "Bader_charges": {"M": 3.05, "X": -1.7, "Y": -1.4, "H": 0.46}, "Y's_neighbours_Å": "H 0.97, Si 1.77", "gap_at_Γ_eV": {"r²SCAN+rVV10": 2.2, "PBE0-D3(BJ)": 3.8}}, "atoms_about_M_at_the_top_Å": "Si(M) 0.00 0.00 0.00; N -1.54 0.08 0.85; N 1.02 -0.03 1.50; N(X) 0.35 -1.68 -0.62; C 0.42 1.70 -0.73; O(Y) -1.07 -0.24 -1.75; H(H) -0.40 -1.42 -1.45; H -0.17 -2.37 -0.06; B -1.58 1.49 1.11; H -0.60 0.04 -2.55; B -1.02 2.24 -1.05; Si 1.15 1.59 2.08; Si 1.89 -2.36 -1.10; N 3.14 -1.24 -0.57; N 1.41 -4.10 -1.02; B -2.97 1.06 -3.18; N -1.82 1.52 -3.93; N -3.63 -0.26 -3.30", "rates": {"25 °C": {"log10_prefactor_per_s": 12.7, "log10_rate_once_there_per_s": -24.5, "log10_rate_at_1_bar_per_s": -24.5, "its_range_over_the_methods": [-25.1, -22.8], "free_energy_of_reaction_eV": 1.68}, "400 °C": {"log10_prefactor_per_s": 11.9, "log10_rate_once_there_per_s": -4.6, "log10_rate_at_1_bar_per_s": -6.5, "its_range_over_the_methods": [-8.3, -6.1], "free_energy_of_reaction_eV": 2.31}, "900 °C": {"log10_prefactor_per_s": 11.6, "log10_rate_once_there_per_s": 2.2, "log10_rate_at_1_bar_per_s": -1.5, "its_range_over_the_methods": [-2.6, -1.3], "free_energy_of_reaction_eV": 3.11}}}}, {"cell": 3, "atoms_M_and_X": [11, 92], "chosen_for": "being typical", "outcome": "The path has one saddle. The molecule rests on another atom than M, and the barrier includes its move from there, where it may split more easily. The products' lowest form is 1.35 eV under the path's own end. M and X stay bonded in the products.", "over_the_free_gas_and_the_bare_film_eV": {"before the top": {"r²SCAN+rVV10": 1.83, "r²SCAN": 2.07, "rev-vdW-DF2": 1.76, "PBE0-D3(BJ)": 1.71}, "top": {"r²SCAN+rVV10": 3.19, "r²SCAN": 3.45, "rev-vdW-DF2": 2.98, "PBE0-D3(BJ)": 3.14}, "products": {"r²SCAN+rVV10": 0.62, "r²SCAN": 0.86, "rev-vdW-DF2": 0.63, "PBE0-D3(BJ)": 0.45}}, "barrier_eV": {"r²SCAN+rVV10": 1.36, "r²SCAN": 1.37, "rev-vdW-DF2": 1.22, "PBE0-D3(BJ)": 1.43}, "r²SCAN+rVV10": {"zero-point_energies_to_add_eV": {"before the top": 0.09, "top": 0.02, "products": 0.16}, "top's_imaginary_wavenumber_with_the_rest_of_the_film_held_per_cm": 1337, "bare_film": {"M's_neighbours_Å": "N 1.72, N 1.72, N 1.76, C 1.83", "X's_neighbours_Å": "B 1.46, Si 1.72, Si 1.76", "angles_at_X_from_M_degrees": [108, 117], "distances_Å": {"M–X": 1.72}, "Bader_charges": {"M": 3.02, "X": -2.3}, "gap_at_Γ_eV": {"r²SCAN+rVV10": 2.25, "PBE0-D3(BJ)": 3.82}}, "before the top": {"distances_Å": {"M–X": 1.73, "M–Y": 2.78, "Y–H": 1.02, "X–H": 2.98}, "Bader_charges": {"M": 2.99, "X": -2.29, "Y": -1.43, "H": 0.63}, "Y's_neighbours_Å": "H 1.02, H 1.05, Si 1.87", "other_bonds_changed": {"made": {"Si–O(Y)": 1, "B–N": 1}}, "gap_at_Γ_eV": {"r²SCAN+rVV10": 2.29, "PBE0-D3(BJ)": 3.89}}, "top": {"distances_Å": {"M–X": 1.8, "M–Y": 2.41, "Y–H": 1.3, "X–H": 1.3}, "Bader_charges": {"M": 3.0, "X": -2.15, "Y": -1.4, "H": 0.49}, "other_bonds_changed": {"made": {"Si–O(Y)": 1, "B–N": 1}}, "gap_at_Γ_eV": {"r²SCAN+rVV10": 2.27, "PBE0-D3(BJ)": 3.88}}, "products": {"distances_Å": {"M–X": 1.99, "M–Y": 1.85, "Y–H": 3.1, "X–H": 1.02}, "Bader_charges": {"M": 3.01, "X": -1.98, "Y": -1.54, "H": 0.42}, "Y's_neighbours_Å": "H 0.98, Si 1.76, Si 1.85", "other_bonds_changed": {"made": {"Si–O(Y)": 1, "B–N": 1}}, "gap_at_Γ_eV": {"r²SCAN+rVV10": 2.39, "PBE0-D3(BJ)": 4.0}}, "atoms_about_M_at_the_top_Å": "Si(M) 0.00 0.00 0.00; N -0.65 -1.11 -1.07; N -0.58 -1.07 1.30; N(X) -1.00 1.45 -0.36; C 1.67 0.75 0.20; H(H) -0.50 1.66 0.82; B -1.47 -1.77 0.17; O(Y) -0.67 1.17 2.01; Si -2.10 0.18 1.63; B 2.60 -0.28 -0.59; Si -0.30 2.08 -1.97; B 2.20 1.04 1.66; N -2.78 -0.93 0.51; B -1.95 2.46 0.36; Si 2.00 2.58 -0.32; H -0.96 1.91 2.63; N 0.60 3.29 -1.03; N -2.94 1.75 1.07; N 1.52 2.06 2.58; N -1.33 3.78 0.66; N -2.42 -0.07 3.28; B 1.44 3.39 2.05; B -0.97 3.83 2.06; Si 1.11 1.78 4.30; N -1.54 3.24 3.29; H -2.51 2.92 3.37", "rates": {"25 °C": {"log10_prefactor_per_s": 14.0, "log10_rate_once_there_per_s": -9.0, "log10_rate_at_1_bar_per_s": -49.3, "its_range_over_the_methods": [-53.7, -45.8], "free_energy_of_reaction_eV": 1.25}, "400 °C": {"log10_prefactor_per_s": 13.5, "log10_rate_once_there_per_s": 3.4, "log10_rate_at_1_bar_per_s": -19.6, "its_range_over_the_methods": [-21.6, -18.1], "free_energy_of_reaction_eV": 1.93}, "900 °C": {"log10_prefactor_per_s": 13.4, "log10_rate_once_there_per_s": 7.6, "log10_rate_at_1_bar_per_s": -9.4, "its_range_over_the_methods": [-10.5, -8.5], "free_energy_of_reaction_eV": 2.81}}}}], "run_times": ["r²SCAN+rVV10 relaxation of the film alone, in VASP, 3 runs (124 atoms): 231 to 258 s each on 16 vCPUs (AMD EPYC, Intel Xeon).", "a search for the reaction's paths with the learned potential PET-MAD and D3(BJ), 3 runs (127 atoms): 8,293 to 8,523 s each on 8 vCPUs (AMD EPYC).", "r²SCAN+rVV10 search for the saddle and its two sides, in VASP, with the learned potential PET-MAD choosing the steps, 5 runs (127 atoms): 889 to 8,906 s each on 16 vCPUs (AMD EPYC, Intel Xeon).", "r²SCAN+rVV10 relaxation of the products, in VASP, with the learned potential PET-MAD choosing the steps, 6 runs (127 atoms): 120 to 274 s each on 16 vCPUs (AMD EPYC, Intel Xeon).", "single points in r²SCAN+rVV10, then rev-vdW-DF2, then r²SCAN, then PBE0-D3(BJ), in VASP, 19 runs (3 to 127 atoms): 158 to 1,495 s each on 16 vCPUs (AMD EPYC, Intel Xeon).", "r²SCAN+rVV10 vibrations of the reacting atoms, by finite differences, in VASP, 22 runs (124 to 127 atoms): 447 to 2,119 s each on 16 vCPUs (AMD EPYC, Intel Xeon).", "r²SCAN+rVV10 single points with no spin, opposed spins and as a triplet, in VASP, 11 runs (127 atoms): 363 to 1,129 s each on 16 vCPUs (AMD EPYC, Intel Xeon).", "r²SCAN+rVV10 relaxation of the film once the gas is taken out, in VASP, with the learned potential PET-MAD choosing the steps, 6 runs (124 atoms): 170 to 468 s each on 16 vCPUs (AMD EPYC, Intel Xeon).", "r²SCAN+rVV10 relaxation and vibrations of the free gas, in VASP (3 atoms): 507 s on 16 vCPUs (Intel Xeon)."]}